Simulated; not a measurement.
{"formula": "Ca2CoWO6", "space_group": "P2_1/c", "property": "lattice thermal conductivity", "of": {"temperature_K": 600}, "method": {"name": "the phonons' Boltzmann equation with three-phonon, four-phonon and isotope scattering but none by spins, and wave-like tunnelling between branches, on forces from r²SCAN+U", "program": "The DFT code, phono3py 4.13 and FourPhonon 1.3, with our own scripts for the force constants", "known_error": "In our test of r²SCAN near 300 K on 7 crystals with such strongly damped phonons, it was typically a factor of 1.4 from the measured value, and mostly too low. None of those was a metal or a magnet, or held hydrogen."}, "notes": ["The conductivity is a mean over directions, for the perfect lattice as it is at 0 K, whether or not that survives to this temperature.", "The force constants were fitted to the forces in 36 randomly displaced supercells, with Born charges found by perturbation theory with PBEsol+U, on the crystal as relaxed in that, with a U of 3.32 eV on Co and 6.2 eV on W.", "The forces are those of the antiferromagnetic state that was calculated, at 0 K. Heat that the spins carry is left out, and so is their scattering of phonons. That scattering would lower the lattice's part, above all where the spins are disordered. In our test at 300 K, MnF₂, MnO and MnTe, and NiO and Fe₂O₃ with a U, came out at 0.7 to 1.4 times their measured conductivities, but Cr₂O₃ at 3.4 times.", "The strongest bonds set the cubic forces' share, which says little of a loosely held atom.", "The carriers' medians are weighted by the heat that each mode carries, and that of the free path needn't be the product of the other two. These medians follow whichever modes still carry the heat, so more scattering can raise them.", "Branches are counted from the lowest at each wavevector.", "The phonons' mesh has 315 wavevectors, and a listed mode's share of the heat is that of all its equivalent wavevectors together. The modes nearest Γ also stand for the longer waves that the mesh misses, so their shares, and those of the lowest frequencies, depend on the mesh.", "Tunnelling between branches is in the conductivity, and is left out of the shares of the heat and of the medians.", "The grains' walls are taken to scatter every phonon. The values by axis within one grain have the bulk crystal's tunnelling.", "The heat capacity and the diffusivity too are the vibrations' alone.", "Wavevectors q are in the reciprocal axes of the conventional cell.", "The values leave out spin–orbit coupling.", "The remaining notes are on the crystal's structure and ground state.", "In our tests on oxides, the gap in r²SCAN with a U missed measured ones by 0.5 eV on average, and was about as often too wide as too narrow.", "r²SCAN+U can choose the wrong magnetic order, or give one to a crystal that really has none."], "caution": "Some of these results are doubtful; see the notes after them.", "structure": {"cell": {"a": 5.405, "b": 5.592, "c": 9.391, "beta": 124.8}, "sites": [["Ca", "4e", 0.2335, 0.0557, 0.7474], ["Co", "2a", 0, 0, 0], ["W", "2d", 0.5, 0, 0.5], ["O", "4e", 0.1678, 0.1923, 0.455], ["O", "4e", 0.2596, 0.7173, 0.4468], ["O", "4e", 0.3554, 0.0319, 0.2608]], "relaxed_in": "r²SCAN+U (U = 2.3 eV on Co and 3 eV on W)", "starting_structure": "a measured one from the Crystallography Open Database"}, "values": {"conductivity_W_per_m_K": 2.6, "conductivity_by_axis_W_per_m_K": {"a": 2.6, "b": 2.5, "c": 2.7}, "principal_conductivities_W_per_m_K": [2.5, 2.6, 2.8], "isotopically_pure_conductivity_W_per_m_K": 2.6, "conductivity_in_100_nm_grains_W_per_m_K": 2.3, "conductivity_by_axis_within_one_100_nm_grain_W_per_m_K": {"a": 2.3, "b": 2.2, "c": 2.3}, "frequency_below_which_heat_is_carried_in_100_nm_grains_cm-1": {"50%": 78, "90%": 316}, "percent_of_heat_by_the_lowest_three_branches_in_100_nm_grains": 63, "lattice_thermal_diffusivity_mm2_per_s": 0.78, "isochoric_heat_capacity_MJ_per_m3_K": 3.31, "heat_carriers": {"median_free_path_nm": 11, "median_speed_km_per_s": 3.1, "median_lifetime_ps": 3.2, "percent_of_heat_capacity_that_carries_half_the_heat": 0.62}, "frequency_below_which_heat_is_carried_cm-1": {"50%": 71, "90%": 264}, "percent_of_heat_by_frequency_cm-1": {"0 to 50": 28, "50 to 100": 43, "100 to 150": 10, "150 to 200": 5, "200 to 250": 3, "250 to 300": 2, "300 to 350": 2, "350 to 400": 2, "over 400": 5}, "percent_of_heat_by_branch": {"1": 20, "2": 25, "3": 24, "4": 4, "5": 4, "6": 2, "7 to 60": 21}, "modes_that_carry_the_most_heat": [{"branch": 3, "at": "q = (1/9, 0, −1/5)", "equivalent_wavevectors": 2, "frequency_cm-1": 49, "speed_km_per_s": 6.0, "lifetime_ps": 10, "percent_of_heat": 3.8}, {"branch": 3, "at": "q = (1/9, 0, 0)", "equivalent_wavevectors": 2, "frequency_cm-1": 54, "speed_km_per_s": 6.2, "lifetime_ps": 8.8, "percent_of_heat": 3.5}, {"branch": 3, "at": "q = (0, 1/7, 0)", "equivalent_wavevectors": 2, "frequency_cm-1": 54, "speed_km_per_s": 6.0, "lifetime_ps": 6.6, "percent_of_heat": 2.9}, {"branch": 3, "at": "q = (0, 1/7, 1/5)", "equivalent_wavevectors": 4, "frequency_cm-1": 79, "speed_km_per_s": 5.8, "lifetime_ps": 4.4, "percent_of_heat": 2.9}, {"branch": 2, "at": "q = (0, 1/7, 0)", "equivalent_wavevectors": 2, "frequency_cm-1": 34, "speed_km_per_s": 3.8, "lifetime_ps": 15, "percent_of_heat": 2.7}, {"branch": 1, "at": "q = (0, 0, 1/5)", "equivalent_wavevectors": 2, "frequency_cm-1": 31, "speed_km_per_s": 3.5, "lifetime_ps": 18, "percent_of_heat": 2.3}, {"branch": 3, "at": "q = (0, 0, 1/5)", "equivalent_wavevectors": 2, "frequency_cm-1": 54, "speed_km_per_s": 6.1, "lifetime_ps": 5.3, "percent_of_heat": 2.1}, {"branch": 2, "at": "q = (0, 0, 1/5)", "equivalent_wavevectors": 2, "frequency_cm-1": 34, "speed_km_per_s": 3.8, "lifetime_ps": 14, "percent_of_heat": 2.1}], "heat_capacity_weighted_anharmonic_linewidth_percent_of_frequency": 5.3, "cubic_forces_at_classical_thermal_displacements_percent_of_harmonic": 22, "four_phonon_percent_of_heat_carrying_phonons_scattering": 12, "tunnelling_percent_of_conductivity": 28}, "ground_state": {"method": "r²SCAN+U", "program": "dft", "energy_above_hull_meV_per_atom": 0, "magnetic_order": "antiferromagnetic"}, "notes_on_the_results": {"notes": ["The direction of the lowest principal value lies along b.", "The conductivity would be 11% higher without four-phonon scattering, and unchanged in the relaxation-time approximation.", "Our own correction for the longest sound waves, which phono3py's mesh samples poorly, gives 12% of the conductivity.", "Tunnelling isn't calculated again for the mean values without four-phonon scattering, with one isotope of each element and in grains, but is held at 0.72 W/(m K).", "By the fitted force constants, the lowest optical mode at Γ is 87 cm⁻¹, moving the atoms mostly along a, with 62% of its kinetic energy on W, 18% on Ca and 16% on O; and the lowest mode of the waves that double the cell, at q = (0, 0, 1/2), is 69 cm⁻¹, moving the atoms mostly along a, with 50% of its kinetic energy on W, 21% on O, 17% on Ca and 12% on Co.", "At 600 K its phonons are strongly damped. Heat then also shifts their frequencies, which is left out, and can change the value by a third or more.", "A separate calculation of its harmonic spectrum, by frozen waves, found no imaginary mode at its own wavevectors."]}, "run_times": {"this_property": ["Drawing of randomly displaced supercells: 3 s on 4 vCPUs (AMD EPYC).", "r²SCAN+U single point, 40 runs (spin-polarised): from 62 s (200 atoms, 1 k-point) to 7.8 min (200 atoms, 2 k-points) on 16 vCPUs, summing to 1.7 h.", "PBEsol+U single point, 3 runs (40 atoms, spin-polarised): from 15 s (24 k-points) to 28 s (96 k-points) on 16 vCPUs, summing to 68 s.", "PBEsol+U search for the lowest filling of the orbitals (40 atoms, 9 k-points, spin-polarised, light settings): 9.1 min on 4 vCPUs (AMD EPYC).", "PBEsol+U relaxation (40 atoms, 24 k-points, spin-polarised, 5 steps): 27 s on 16 vCPUs (AMD EPYC).", "PBEsol+U single point with band energies, 2 runs (40 atoms, 96 k-points, spin-polarised): 40 s (bands at 15 k-points) and 71 s (bands at 73 k-points) on 16 vCPUs.", "PBEsol+U DFPT permittivity and Born charges with their ground state (40 atoms, 32 k-points, 128-point k-mesh for the field's response in a reduced basis, spin-polarised): 14 min on 16 vCPUs (AMD EPYC).", "phono3py and FourPhonon, phonon Boltzmann transport with three-phonon scattering and randomly sampled four-phonon processes, after a fit of force constants to given forces (20 atoms, 315 three-phonon q-points): 6.1 min on 16 vCPUs (AMD EPYC).", "Together these used 35 vCPU-hours."]}}